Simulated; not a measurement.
{"formula": "Tl2PtBr2Cl4", "space_group": "I4/mmm", "property": "spin–orbit splittings at the band edges", "method": {"name": "r²SCAN with spin–orbit coupling", "program": "dft", "known_error": "In our tests on 11 semiconductors with no atom heavier than tellurium, r²SCAN's split-off energies were typically 5% under the measured ones (in Carrier and Wei, arXiv:cond-mat/0403409), while its gaps are usually too narrow, and its spin splittings have had only one test against measurement (Sakano et al., arXiv:1205.3005)."}, "notes": ["The bands, and so the gap, were made self-consistent with spin–orbit coupling, with no atom moved.", "The crystal has an inversion, which with time reversal keeps every level twofold, so no band's spins are split.", "Coordinates of k are in the reciprocal axes of the conventional cell.", "The remaining notes are on the crystal's structure and ground state.", "In our tests on compounds of Rh, Ir, Pd, Pt or Au with oxygen or a halogen, the gap in r²SCAN+rVV10 was typically 30 to 50% narrower than HSE06's, which may itself be too wide."], "values": {"r²SCAN_gap_without_the_coupling_eV": 1.36, "r²SCAN_gap_with_the_coupling_eV": 1.3, "valence_top_at": "zone-boundary point k = (0.5, 0.5, 0.5)", "conduction_bottom_at": "zone-boundary point k = (0, 0, 1)", "valence_spin_splitting_meV": 0, "valence_spin_splitting_coefficient_α_eV_Å": 0, "conduction_spin_splitting_meV": 0, "conduction_spin_splitting_coefficient_α_eV_Å": 0}, "structure": {"cell": {"a": 6.96, "c": 9.911}, "sites": [["Tl", "4d", 0, 0.5, 0.25], ["Pt", "2a", 0, 0, 0], ["Br", "4e", 0, 0, 0.2493], ["Cl", "8h", 0.2365, 0.2365, 0]], "relaxed_in": "r²SCAN+rVV10", "starting_structure": "a calculated one from the Alexandria database"}, "ground_state": {"method": "r²SCAN+rVV10", "program": "dft", "energy_above_hull_meV_per_atom": 3, "magnetic_order": "none"}, "notes_on_the_results": {"notes": ["Without the coupling, neither edge is a threefold level that lies clear of the other bands, so no split-off energy is given."]}, "run_times": {"this_property": ["r²SCAN single point, 2 runs (9 atoms): 8 s (75 k-points) and 11 s (200 k-points) on 4 vCPUs (Intel Xeon).", "r²SCAN single point with band energies, 2 runs (9 atoms, 75 k-points): 9 s (bands at 7 k-points) and 16 s (bands at 35 k-points) on 4 vCPUs (Intel Xeon).", "r²SCAN+SOC single point with band energies (9 atoms, 75 k-points, with a search for the band edges over many further k-points): 16 s on 16 vCPUs (Intel Xeon).", "Together these used 7.2 vCPU-minutes."]}}